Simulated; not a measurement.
{"formula": "Hf3O3N2", "space_group": "Cm", "property": "point defect", "of": {"defect": "O vacancy", "site": ["O", "2a", 0.8147, 0, 0.3211]}, "method": {"name": "r²SCAN supercell at one k-point, searched from several starting structures in PBEsol, relaxed in VASP, given its energies by single points in our DFT code, corrected for its size, and set against HSE06's band edges", "program": "VASP 6.6.1 for the supercells' structures, with our DFT code for their energies, our DFT code for the band edges and the permittivity, and pydefect 0.10.1 for the correction", "known_error": "Seven anion vacancies' levels were 0.6 eV from measured ones on average; formation energies were 0.5 eV off for Schottky and Frenkel pairs, nearly all in halides, and a like calculation of neutral oxygen vacancies was 0.8 eV off. All those tests but the oxygen vacancies' had VASP's energies for the supercells, and not our DFT code's. The cells weren't relaxed again in our DFT code, which would usually change the energies only slightly. A capture's relaxation and emission peak are more sensitive to that."}, "notes": ["The remaining notes are on the crystal's structure and ground state.", "The gap in r²SCAN is typically 20 to 30% too narrow, by our tests."], "caution": "Some of these results are doubtful; see the notes after them.", "structure": {"cell": {"a": 10.465, "b": 4.037, "c": 10.541, "beta": 90.37}, "sites": [["Hf", "2a", 0, 0, 0], ["Hf", "2a", 0.0023, 0, 0.378], ["Hf", "2a", 0.0527, 0, 0.6809], ["Hf", "2a", 0.6686, 0, 0.1891], ["Hf", "2a", 0.7135, 0, 0.5004], ["Hf", "2a", 0.7164, 0, 0.8716], ["O", "2a", 0.1076, 0, 0.1846], ["O", "2a", 0.1689, 0, 0.866], ["O", "2a", 0.8147, 0, 0.3211], ["O", "2a", 0.8191, 0, 0.0563], ["O", "2a", 0.9043, 0, 0.5531], ["O", "2a", 0.9083, 0, 0.8248], ["N", "2a", 0.1591, 0, 0.5114], ["N", "2a", 0.5565, 0, 0.3553], ["N", "2a", 0.5621, 0, 0.0102], ["N", "2a", 0.6225, 0, 0.6931]], "relaxed_in": "r²SCAN", "starting_structure": "a calculated one from the Alexandria database"}, "values": {"host_band_gap_eV": 4.43, "stable_charges": [2, 1, 0], "further_charges_may_be_stable": true, "transition_levels": [{"charges": "+2/+1", "above_valence_band_eV": 2.09, "below_conduction_band_eV": 2.34}, {"charges": "+1/0", "above_valence_band_eV": 2.8, "below_conduction_band_eV": 1.62}], "formation_energy_with_fermi_level_at_valence_band_top_eV": {"+2": -2.8, "+1": -0.72, "0": 2.09}, "formation_energy_with_fermi_level_in_mid_gap_eV": 1.5, "growth_for_these_energies": {"favours_the_defect": "most", "chemical_potentials_from_elements_at_0_K_eV": {"O": -4.68}, "in_equilibrium_with": ["solid HfO₂ from the Materials Project", "solid HfN from OQMD"]}, "opposite_growth": {"chemical_potentials_from_elements_at_0_K_eV": {"O": -4.17}, "in_equilibrium_with": ["N₂ gas at 1000 K and 1 bar", "solid HfO₂ from the Materials Project"], "adds_to_formation_energy_eV": 0.51}, "unpaired_electrons": {"+2": 0, "+1": 1, "0": 0}, "capture_of_a_carrier": {"charge_before": 2, "captures": "electron", "zero_phonon_line_eV": 2.34, "relaxation_energy_eV": 0.91, "mean_phonon_energy_meV": 47, "huang_rhys_factor": 19.4, "classical_barrier_to_nonradiative_capture_eV": 0.56, "emission_peak_if_radiative_eV": 1.43, "emission_width_at_300_K_eV": 0.57}}, "ground_state": {"method": "r²SCAN", "program": "our DFT code", "energy_above_hull_meV_per_atom": 20, "magnetic_order": "none"}, "notes_on_the_results": {"notes": ["Charges from +2 to 0 were calculated, in a supercell of 80 atoms whose images lie 10.5 Å apart. There, at one mean-value k-point, away from Γ, VASP relaxed eight defect structures with PBEsol, and then, with r²SCAN, the best at each charge that the defect held. A relaxation stops, often at its first step in the second functional, once it is predicted to gain under 4 meV more in the first or 8 meV in the second, and that gain is counted. One that runs out of steps may have up to 50 meV left. The size correction (after Kumagai and Oba) uses a static permittivity of 12 to 22 by axis. Of three sites it is on the one that is lowest at a charge of +2, by 0.62 and 1.13 eV in PBEsol. Its other charges were started only there, and on another site its levels may differ. Of the six sites that O has, only three were calculated.", "Aligned by the mean electrostatic potential, HSE06's valence-band top lies 0.47 eV below r²SCAN's, and its conduction-band bottom 0.34 eV above r²SCAN's, whose gap is 3.62 eV with the supercell's settings. These values leave out spin–orbit coupling, which narrows the ground state's gap by 0.03 eV. Unless it is said below, a deep level stays put while those edges move, so its depth changes by that edge's shift.", "The formation energies and levels are from single points in our DFT code with r²SCAN, at the same k-point, on the structures that VASP relaxed: the perfect cell's and the defect's at charges of +2, +1 and 0. The elements' energies are our DFT code's too, as the chemical potentials are. The structures, the spins, the orbitals that decide which states count and the relaxation that follows a capture are VASP's. So are r²SCAN's own gap and band edges above.", "At a charge of +2, its 3 nearest Hf (at first 2.05 to 2.17 Å away) move about 0.25 Å outwards. At a charge of +1, with one unpaired electron and 66% of the atoms' spin on three Hf, its 3 nearest Hf (at first 2.05 to 2.17 Å away) move about 0.1 Å outwards. At a charge of 0, its 3 nearest Hf (at first 2.05 to 2.17 Å away) move by under 0.05 Å on average.", "These energies put the crystal 1 meV per atom above its competing phases of other formulas, which is within the functional's error, so it is taken as level with them, which narrows the chemical potentials' range or fixes them.", "At a charge of +2 the defect can capture an electron from the conduction-band bottom, which frees 2.34 eV. The atoms then move, by 3.3 amu^½ Å in mass-weighted distance, and give 0.91 eV to phonons, so the emission peaks at 1.43 eV. Of that relaxation, 0.26 eV is the correction for the cell's size, mostly for the ions' polarisation beyond it. The motion and its forces are only those within the cell. By the forces that set off that motion, the phonons' mean energy is 47 meV, and so the Huang–Rhys factor is 19. That makes the band 0.49 eV wide at half its height in the cold, and 0.57 eV at 300 K. The two states' parabolas cross 0.56 eV up, which is the classical barrier to capture without light. Any error in HSE06's gap passes into these energies. Stiff modes rule the phonons' mean energy, so the Huang–Rhys factor is a lower bound. In our tests in GaN, this method's emission peaks were 0.15 to 0.9 eV too low.", "No run was made at a negative charge, since the search stops where PBEsol shows no level of the defect's own for more electrons, so such a state isn't ruled out.", "With the Fermi level at the conduction-band bottom, N on O's site and a distant vacancy of N together cost 1.6 eV less by VASP, so there this vacancy may turn into such a pair.", "N₂ and O₂ are taken as no richer than at 1000 K and 1 bar, and all else is at 0 K. With the Fermi level less than 1.40 eV above the valence-band top its energy is below zero, so it would form until it had pushed the Fermi level back.", "HSE06 often makes so wide a gap too narrow, by a few tenths of an eV or, in the widest, by over 2 eV, so levels may lie further from one edge or both than is given, and one just inside the true gap may be missed. The edges' error also passes into the formation energies of charged states, and of those with a shallow or localised carrier.", "The remaining notes are on the crystal's structure and ground state.", "The crystal lies 20 meV per atom above another structure of this formula, one from our own calculations in space group Cmc2_1."]}, "run_times": {"this_property": ["Our DFT code, r²SCAN single point, 5 runs: from 20 s (16 atoms, 48 k-points) to 3.0 min (80 atoms, 1 k-point) on 4 vCPUs, summing to 7.6 min.", "Our DFT code, HSE06 single point with band energies (16 atoms, 24 k-points, bands at 3 k-points): 87 s on 16 vCPUs (AMD EPYC).", "Our DFT code, r²SCAN single point with band energies (16 atoms, 98 k-points, bands at 4 k-points): 25 s on 4 vCPUs (AMD EPYC).", "Our DFT code, r²SCAN DFPT Γ-point phonons, permittivity and Born charges with their ground state (16 atoms, 48 k-points, further k-points of its own for the field's response): 89 s on 16 vCPUs (AMD EPYC).", "pydefect, finite-size charge corrections, 10 runs: 2 to 3 s each on 4 vCPUs (AMD EPYC), summing to 21 s.", "Its runs, timed or not, include those on the perfect crystal, and any on an element, but not those behind its hull of competing phases."]}}